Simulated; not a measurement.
{"formula": "ZrTiCr4", "space_group": "P-3m1", "property": "plasma frequency and Fermi velocity", "method": {"name": "r²SCAN", "program": "The DFT code and BoltzTraP2 26.3.1", "known_error": "In our tests on 28 metals, its plasma frequencies missed the measured ones by 13% in the median and were mostly too high, most of all in the magnets Fe and FeSn, at 1.7 and 2.6 times the measured."}, "notes": ["BoltzTraP2 interpolated the bands from 1220 irreducible k-points. The sums over the Fermi surface are at 300 K, without spin–orbit coupling, averaged over magnetic domains. The plasma frequency is Drude's, unscreened. All electrons are taken to have one mean free path λ, which isn't calculated. Correlations that make electrons heavier are left out.", "These are the figures of the magnetic order that is given, and can change much with that order.", "The remaining notes are on the crystal's structure and ground state.", "r²SCAN puts the magnetic metals Cr, Fe and Co too low in energy beside many of their compounds, so one that has been made can seem unstable, most of all where that element is among its competing phases.", "r²SCAN can give a metal moments that are too large, or that the real one lacks, and can choose the wrong order."], "caution": "The crystal's structure or ground state is in some doubt; see the notes after the results.", "values": {"plasma_frequency_eV": 2.5, "rms_fermi_velocity_1e5_m_per_s": 2.33, "resistivity_times_mean_free_path_1e-16_ohm_m2": 19.4, "lowest_plasma_frequency_eV": 2.42, "highest_plasma_frequency_eV": 2.65, "resistivity_times_mean_free_path_along_best_axis_1e-16_ohm_m2": 17.6, "resistivity_times_mean_free_path_along_worst_axis_1e-16_ohm_m2": 20.5}, "structure": {"cell": {"a": 5.006, "c": 7.984}, "sites": [["Zr", "2d", "1/3", "2/3", 0.0658], ["Ti", "2d", "1/3", "2/3", 0.4436], ["Cr", "1a", 0, 0, 0], ["Cr", "1b", 0, 0, 0.5], ["Cr", "6i", 0.1699, 0.8301, 0.7383]], "relaxed_in": "r²SCAN", "starting_structure": "a calculated one from the Materials Project"}, "ground_state": {"method": "r²SCAN", "program": "dft", "energy_above_hull_meV_per_atom": 153, "magnetic_order": "antiferromagnetic"}, "notes_on_the_results": {"notes": ["The plasma frequency is 2.42 eV in the ab plane and 2.65 along c, with a root mean square of 2.50. On their own k-mesh, these sums have 0.64 states per eV and atom at the Fermi level.", "The resistivity times λ is 20.5 × 10⁻¹⁶ Ω m² in the ab plane and 17.6 along c, with a harmonic mean of 19.4.", "The remaining notes are on the crystal's structure and ground state.", "Another structure of this formula, one from the Materials Project in space group F-43m, lies 11 meV per atom below the crystal.", "In its magnetic order, a distortion strains the crystal by up to 0.6%, which is averaged out in the structure that is given."]}, "run_times": {"this_property": ["r²SCAN single point with band energies, 14 runs (24 atoms, 350 k-points, spin-polarised): from 1.7 min (bands at 160 k-points) to 4.6 min (bands at 305 k-points) on 16 vCPUs (Intel Xeon), summing to 47 min.", "BoltzTraP2, band interpolation and Boltzmann transport, 4 runs (24 atoms, 34 bands): from 6 s (70 irreducible k-points) to 14 s (1,220 irreducible k-points) on 4 vCPUs (AMD EPYC), summing to 34 s.", "Together these used 13 vCPU-hours."]}}